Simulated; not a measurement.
{"formula": "WMo2Te6", "space_group": "P3m1", "property": "Seebeck coefficient against doping and temperature", "of": {"carriers": "electrons"}, "method": {"name": "Boltzmann equation at a constant relaxation time, on HSE06's bands with spin–orbit coupling, as our own script fitted them to its levels and r²SCAN's", "program": "The DFT code and BoltzTraP2 26.3.1", "known_error": "In our tests on 16 doped crystals with gaps under 1 eV in r²SCAN, it missed 66 measured coefficients by 20 μV/K in the median, and nine in ten by under 70. Our checks add no k-points between the lines that a note describes, so a value can occasionally be off by several times what they show, above all where many bands cross near an edge, as in a supercell."}, "notes": ["Each mass is that of one parabolic band with as many electrons and the same conductivity or Seebeck coefficient. Those are of the electrons alone, and count the undoped crystal's own among them.", "The values without an axis are for grains of all orientations side by side.", "While one sign of carrier conducts, the coefficient depends on how the relaxation time changes with energy, and not on its length. The second set of values has scattering in proportion to the density of states, which in doped crystals missed measurements by more, nearly always falling short, and sometimes had the wrong sign.", "The highest power factor is sought among the dopings of 10¹⁷ to 10²¹ per cm³ that give the coefficient the carriers' own sign, and leave the Fermi level within 0.5 eV of the gap.", "Doping only moves the Fermi level in the static crystal's bands, which is crude at 10²¹ per cm³. Phonon drag and polarons are left out, and whether the crystal can be so doped or so heated isn't calculated.", "The remaining notes are on the crystal's structure and ground state.", "Without spin–orbit coupling, a narrow gap in r²SCAN+rVV10 of a compound of Sb, Te, Hg or Tl can be too wide as well as too narrow.", "With spin–orbit coupling a gap in r²SCAN+rVV10 is usually too narrow, so it needn't be nearer the real one than the gap without."], "caution": "Some of these results are doubtful; see the notes after them.", "structure": {"cell": {"a": 3.54, "c": 22.029}, "sites": [["W", "1a", 0, 0, 0], ["Mo", "1a", 0, 0, 0.3557], ["Mo", "1b", "1/3", "2/3", 0.6777], ["Te", "1a", 0, 0, 0.5962], ["Te", "1a", 0, 0, 0.7592], ["Te", "1b", "1/3", "2/3", 0.0816], ["Te", "1b", "1/3", "2/3", 0.2743], ["Te", "1b", "1/3", "2/3", 0.4372], ["Te", "1b", "1/3", "2/3", 0.9183]], "relaxed_in": "r²SCAN+rVV10", "starting_structure": "a calculated one from the Alexandria database"}, "values": {"net_doping_per_cm3": [1e+18, 1e+19, 1e+20, 1e+21], "seebeck_coefficient_microvolt_per_K": {"300 K": [-576, -380, -199, -64], "600 K": [-680, -482, -288, -118], "900 K": [-411, -530, -340, -156]}, "seebeck_coefficient_with_scattering_by_density_of_states_microvolt_per_K": {"300 K": [-482, -287, -120, -32], "600 K": [-594, -404, -215, -67], "900 K": [319, -400, -272, -100]}, "seebeck_coefficient_by_axis_microvolt_per_K": {"a": {"300 K": [-588, -392, -210, -66], "600 K": [-686, -489, -294, -118], "900 K": [-382, -532, -342, -155]}, "c": {"300 K": [-531, -335, -150, -43], "600 K": [-636, -438, -247, -119], "900 K": [-694, -519, -326, -169]}}, "conductivity_over_relaxation_time_1e18_per_ohm_m_s": {"300 K": [0.046, 0.46, 4.3, 32], "600 K": [0.037, 0.36, 3.5, 29], "900 K": [0.049, 0.3, 3.0, 26]}, "conductivity_over_relaxation_time_by_axis_1e18_per_ohm_m_s": {"a": {"300 K": [0.055, 0.55, 5.4, 44], "600 K": [0.047, 0.47, 4.6, 40], "900 K": [0.067, 0.4, 3.9, 34]}, "c": {"300 K": [0.028, 0.28, 2.3, 7.6], "600 K": [0.015, 0.15, 1.4, 8.2], "900 K": [0.013, 0.11, 1.0, 8.0]}}, "undoped_seebeck_coefficient_microvolt_per_K": {"600 K": 63, "900 K": 10}, "undoped_seebeck_coefficient_with_scattering_by_density_of_states_microvolt_per_K": {"600 K": 674, "900 K": 451}, "undoped_seebeck_coefficient_by_axis_microvolt_per_K": {"a": {"600 K": 125, "900 K": 49}, "c": {"600 K": -969, "900 K": -746}}, "undoped_conductivity_over_relaxation_time_1e18_per_ohm_m_s": {"600 K": 0.0015, "900 K": 0.042}, "undoped_conductivity_over_relaxation_time_by_axis_1e18_per_ohm_m_s": {"a": {"600 K": 0.0022, "900 K": 0.059}, "c": {"600 K": 0.00026, "900 K": 0.0061}}, "undoped_carriers_of_each_sign_per_cm3": {"600 K": 1.7e+16, "900 K": 5.7e+17}, "fermi_level_above_the_conduction_band_bottom_eV": {"300 K": [-0.1, -0.04, 0.03, 0.15], "600 K": [-0.28, -0.16, -0.03, 0.13], "900 K": [-0.46, -0.3, -0.11, 0.1]}, "conductivity_mass_in_electron_masses": {"300 K": [0.61, 0.61, 0.65, 0.88], "600 K": [0.77, 0.77, 0.8, 0.97], "900 K": [0.94, 0.94, 0.95, 1.1]}, "seebeck_mass_in_electron_masses": {"300 K": [1.9, 1.9, 2.1, 2.2], "600 K": [2.1, 2.1, 2.2, 2.2], "900 K": [2.2, 2.2, 2.2, 2.2]}, "highest_power_factor_over_relaxation_time_1e10_W_per_m_K2_s": {"300 K": 19, "600 K": 43, "900 K": 63}, "doping_at_that_power_factor_per_cm3": {"300 K": 2e+20, "600 K": 6e+20, "900 K": 8e+20}, "seebeck_coefficient_at_that_power_factor_microvolt_per_K": {"300 K": -142, "600 K": -156, "900 K": -170}, "gap_of_these_bands_eV": 0.87}, "ground_state": {"method": "r²SCAN+rVV10", "program": "dft", "energy_above_hull_meV_per_atom": 22, "magnetic_order": "none"}, "notes_on_the_results": {"notes": ["The bands are r²SCAN's, corrected by a fit to HSE06's own levels at 35 k-points. Near the edges the fit misses a point that is left out of it by about 7 meV, on average.", "The bands have a gap of 0.87 eV, against a gap of 0.68 eV in r²SCAN with spin–orbit coupling. HSE06 was made self-consistent on a thin k-mesh, which can widen a narrow gap by about 0.05 eV.", "The sums count the calculated bands' states within 1.2 eV of the band edges, with BoltzTraP2's limit on the Fermi function's argument (fd._FD_XMAX) set to 60. For the second set, our script finds the mean squared velocity at each energy in bins of 0.005 meV, on up to eight randomly shifted k-meshes.", "BoltzTraP2 interpolated the bands from 844 k-points that symmetry leaves distinct, and misses further points near the edges by about 1 meV. The crystal's lattice planes lie up to 22.0 Å apart, so each k-point near a band edge was put on a line of 16 across the zone, at right angles to those planes. As a check, the sums were repeated with lines of half as many, and with a Fourier series that is smoother from one line to the next, each time with other random shifts. That changes the given tables of Seebeck coefficients and conductivities by 2% or less, with a coefficient's size taken as at least 86 μV/K and at most 500.", "The undoped crystal's own electrons and holes change the coefficient by 10 μV/K or more up to 10¹⁸ per cm³ at 900 K, and the second set's often at heavier doping and lower temperature too. Those values hang on the gap, and on giving electrons and holes the same relaxation time.", "The undoped values hang on the gap, and the coefficient above all on the assumption that electrons and holes have the same relaxation time. At 600 K they hold only for a perfect crystal, since a real one's defects can outnumber so few carriers. At 300 K so few carriers cross the gap that they aren't given."]}, "run_times": {"this_property": ["r²SCAN single point, 2 runs (9 atoms): 8 s (49 k-points) and 18 s (225 k-points) on 4 vCPUs (AMD EPYC).", "r²SCAN single point with band energies, 2 runs (9 atoms, 144 k-points): 18 s (bands at 11 k-points) and 36 s (bands at 61 k-points) on 4 vCPUs (AMD EPYC).", "r²SCAN+SOC single point with band energies, 5 runs (9 atoms, 144 k-points): from 14 s (bands at 5 k-points) to 28 s (bands at 82 k-points) on 16 vCPUs (AMD EPYC), summing to 95 s.", "Gaussian-process model of a hybrid's correction to the bands, 3 runs: 1 to 2 s each on 4 vCPUs (Intel Xeon), summing to 5 s.", "HSE06+SOC single point with band energies, 3 runs (9 atoms, 25 k-points, light settings): from 2.6 min (bands at 9 k-points) to 5.8 min (bands at 12 k-points) on 16 vCPUs, summing to 12 min.", "r²SCAN+SOC single point with band energies, 8 runs (9 atoms, 144 k-points): from 46 s (bands at 93 k-points) to 53 s (bands at 94 k-points) on 16 vCPUs (Intel Xeon), summing to 6.5 min.", "BoltzTraP2, band interpolation and Boltzmann transport, 3 runs (9 atoms, 20 bands): from 16 s (428 irreducible k-points) to 72 s (844 irreducible k-points) on 4 vCPUs (AMD EPYC), summing to 2.4 min.", "Together these used 5.7 vCPU-hours."]}}